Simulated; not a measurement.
{"step": "SiFI2* → SiFI* + I*", "face": "MnP-type RhSi(011)", "about": "Part of a network of reactions for the thermal atomic layer deposition of RhSi on itself. The slab was cut from the crystal at rev-vdW-DF2's lattice (a = 5.570, b = 3.107, c = 6.393 Å), and is 7.0 Å thick, with its lowest 50% of atoms held and Si outermost. In rev-vdW-DF2 it had the lowest surface energy of 38 endings of 9 low-index faces that aren't polar, each in its smallest cell, at chemical potentials midway between those of the film's equilibria with its two neighbouring solids. In rev-vdW-DF2's tests of this slab with Cl, CO and an adatom, a finer k-mesh than the energies' moved an energy of adsorption by up to 0.02 eV (1.2%), and more held layers by 0.05 eV (3.8%), where the percentages are of those energies' mean size. The film is taken to be this form of the crystal, though it may grow in another, or be amorphous.", "method": "Plane-wave PAW DFT in our DFT code. rev-vdW-DF2 made the structures and vibrations, from starts that learned potentials proposed, and r²SCAN+rVV10, optB88-vdW and RPBE are single points on those structures. optB88-vdW is close kin to rev-vdW-DF2, so their agreement shows little, and RPBE has no dispersion, so it binds large fragments too weakly. A star marks what is adsorbed. Each fragment is alone in its cell on a clean face, where a film that grows is crowded and rough. Energies are electronic, with no zero-point energy unless they say so. The slab is Rh48Si48, with its lowest 48 atoms held, in a cell of 1.58 nm² by 22.5 Å, with a dipole correction. Its k-mesh is 2×2 shifted for structures and 2×2 shifted for energies, which are extrapolated from a Gaussian smearing of 0.2 eV. Each energy had a search for lower electronic states. rev-vdW-DF2's also tested for a magnet, and the other methods have spin only where it found one. Wavenumbers are with the slab held still, so by the reduced mass the stretch of a bond to one of its atoms is too low, by up to about half where that atom is much the lighter. Reactants and products are each at their lowest found, and apart, from runs that aren't among those timed here. Atoms count as bonded within 1.22 times the sum of their covalent radii plus 0.1 Å, and hollows of different stacking aren't told apart.", "search": "The learned potential PET-MAD began 18 scans and 40 guesses with the bonds half made, and refined the lowest, which it also tried at 24 other places. Another learned potential climbed from 32 copies of the lowest tops. DFT tried 3 of the lowest paths, and a lower one may exist. Moves between sites and conformers are taken to be faster than the step. One calculator jumped between all these structures, which is the likely cause of any warning on its trajectory's energy.", "known_errors": ["Against 15 barriers of small molecules on Ru, Rh, Ir and NiAl, derived from measurements (three are those of functionals that match molecular beams, one of them RPBE), the mean absolute error was 0.41 eV (46% of the mean size) in rev-vdW-DF2, 0.50 (55%) in r²SCAN+rVV10, 0.35 (39%) in optB88-vdW and 0.16 (18%) in RPBE. On average rev-vdW-DF2 put the 7 from the gas 0.56 eV (77%) too low, the 5 splittings on the surface 0.29 eV (31%) too low and the 3 recombinations 0.28 eV (22%) too high. In rev-vdW-DF2, 29 differences between them of over 0.2 eV (0.87 on average) were 58% off, and 86% had the right sign. So rev-vdW-DF2 missed our pass mark (0.2 eV and 25%, with differences under 50% off and 85% right in sign). RPBE met it. Trends between faces are barely tested. No measured case had a halogen, a precursor or a large ligand, or was on Mo or a silicide.", "A random 162 steps were searched again on PET-MAD alone, about three times as hard and from another seed. In rev-vdW-DF2 its top was over 0.1 eV lower (about 14% of a typical barrier) in 24, and that much higher in 11. Only 10 of the lower ones were converged saddles that lead to the products, and those were at most 0.5 eV lower.", "As a test of the program alone, VASP made r²SCAN+rVV10 single points on the same structures for 1099 steps of smaller fragments without spin. Its barriers differed from our DFT code's by a mean 0.004 eV (0.6% of their mean size), and by at most 0.03."], "outcome": "In DFT a rough band between a minimum of the reactants and one of the products showed no saddle above both, so the top is the highest minimum on it.", "top_above_the_reactants_eV": {"rev-vdW-DF2": 0.0, "r²SCAN+rVV10": 0.0, "optB88-vdW": 0.0, "RPBE": 0.0, "range": "0.00 eV, of values near zero (0.00 eV without RPBE)"}, "reaction_energy_eV": {"rev-vdW-DF2": -0.56, "r²SCAN+rVV10": -0.59, "optB88-vdW": -0.5, "RPBE": -0.36, "range": "0.23 eV, 46% of their mean size (0.09 eV without RPBE)", "signs": "agree"}, "rates": {"about": "By transition-state theory, at kT/h over the highest in free energy of the top and the two sides, with no tunnelling, diffusion or count of equivalent paths. Where two fragments meet, a constant is per site, and is to be multiplied by both coverages. The adsorbate's atoms vibrate harmonically on a rigid slab, with imaginary modes and those under 50 cm⁻¹ raised to that, which understates the entropy of what is loosely bound.", "°C": [200, 300, 400], "forward": "In every method its free energy only falls, so it's at the theory's ceiling of kT/h, about 1e13 per s.", "backward": {"rev-vdW-DF2_zero_point_change_to_the_top_eV": -0.01, "rev-vdW-DF2_prefactor_over_the_top_at_300_°C_per_s": "2.3e+13", "log10_rate_constant_per_s": {"rev-vdW-DF2": [7.4, 8.5, 9.3], "r²SCAN+rVV10": [7.1, 8.3, 9.1], "optB88-vdW": [8.0, 9.0, 9.7], "RPBE": [9.5, 10.2, 10.8], "range": [2.4, 1.9, 1.7], "range_without_RPBE": [0.9, 0.7, 0.6]}}}, "in_rev-vdW-DF2": {"apart": {"SiFI2*": "Si to 1 Rh; I to 1 Si (×2)", "SiFI*": "Si to 2 Rh; I to 1 Si", "I*": "I to 2 Rh and 1 Si"}, "along_the_path": {"before": {"eV_against_the_top_on_the_structures_mesh": 0.0, "parting_Si2–I3_Å": 2.79, "bonded": "Si to 1 Rh; I to 1 Si (×2)"}, "top": {"eV_against_the_top_on_the_structures_mesh": 0.0, "parting_Si2–I3_Å": 2.79, "bonded": "Si to 1 Rh; I to 1 Si (×2)"}, "after": {"eV_against_the_top_on_the_structures_mesh": -0.66, "parting_Si2–I3_Å": 4.65, "bonded": "Si to 2 Rh; I to 1 Si (×2)"}}, "at_the_top": {"bonds_to_the_slab_Å": {"Si2–Rh(s)": [2.27], "I3–Si(s)": [2.75], "I4–Si(s)": [2.84]}, "own_bonds_Å": {"F1–Si2": 1.62, "Si2–I3": 2.79, "Si2–I4": 2.65}, "bader_charge_e": -0.04, "bader_charges_e": {"F1": -0.86, "Si2": 1.51, "I3": -0.36, "I4": -0.33}, "work_function_eV": {"clean": 4.84, "with_it": 4.87}, "d_band_centre_of_the_bonded_atoms_when_clean_eV": -2.07, "largest_move_of_a_slab_atom_Å": 0.19, "wavenumbers_cm-1": "23 33 35 54 64 86 125 160 170 211 349 813", "structure_Å": "F1 0.00 0.00 2.68; Si2 -0.49 -1.15 1.66; I3 0.77 -3.30 2.91; I4 -2.92 -1.48 2.66; Rh(s) 0.20 -1.39 -0.49; Si(s) 0.98 -3.58 0.19; Si(s) -3.73 -0.59 0.09"}}, "notes": ["Another path has a saddle in rev-vdW-DF2, at +0.15 eV from this top."], "run_times": ["a search for a fragment's poses with the learned potential PET-MAD (100 atoms): 668 s on 16 vCPUs (Intel Xeon).", "a search for a step's saddles with the learned potential PET-MAD (100 atoms): 1,145 s on 16 vCPUs (AMD EPYC).", "rev-vdW-DF2 search for a saddle and its ends in our DFT code, with the learned potential PET-MAD choosing the steps, 2 runs (100 atoms): 789 to 2,083 s each on 16 vCPUs (AMD EPYC, Intel Xeon).", "rev-vdW-DF2 relaxation of a slab in our DFT code (96 atoms): 34 s on 16 vCPUs (AMD EPYC).", "rev-vdW-DF2 single point on a slab in our DFT code, with a search for lower electronic states, 3 runs (96 to 100 atoms): 20 to 245 s each on 16 vCPUs (AMD EPYC).", "r²SCAN+rVV10 single point on a slab in our DFT code, with a search for lower electronic states, 2 runs (96 to 100 atoms): 98 to 207 s each on 16 vCPUs (AMD EPYC, Intel Xeon).", "optB88-vdW single point on a slab in our DFT code, with a search for lower electronic states, 2 runs (96 to 100 atoms): 34 s each on 16 vCPUs (AMD EPYC).", "RPBE single point on a slab in our DFT code, with a search for lower electronic states, 2 runs (96 to 100 atoms): 19 to 36 s each on 16 vCPUs (AMD EPYC, Intel Xeon).", "searches for saddles and their ends with a learned potential, and not DFT (100 atoms): 6 s on one shared H100.", "rev-vdW-DF2 force constants of an adsorbate by finite differences in our DFT code (100 atoms): 461 s on 16 vCPUs (AMD EPYC)."]}